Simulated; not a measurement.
{"formula": "HfNi12Ga3", "space_group": "P4/mmm", "property": "magnetic moments under pressure", "method": {"name": "r²SCAN, from cells of slightly less and more volume with the shape and atoms relaxed, at 0 K", "program": "dft", "known_error": "In our tests of r²SCAN on three strongly magnetic metals, the net moment's fall with pressure was within 12% of the measured one in two of them, but three times too small in YFe₂, and in 29 crystals whose d ln m/d ln V was 1 or more, another meta-GGA found no magnetic order in half, and typically differed by a factor of two in the rest."}, "notes": ["The values leave out spin–orbit coupling.", "The remaining notes are on the crystal's structure and ground state.", "r²SCAN can give a metal moments that are too large, or that the real one lacks, and can choose the wrong order."], "caution": "The crystal's structure or ground state is in some doubt; see the notes after the results.", "values": {"log_moment_slope_with_log_volume": 1.03, "hydrostatic_bulk_modulus_GPa": 202}, "structure": {"cell": {"a": 3.598, "c": 14.157}, "sites": [["Hf", "1a", 0, 0, 0], ["Ni", "1c", 0.5, 0.5, 0], ["Ni", "1d", 0.5, 0.5, 0.5], ["Ni", "2h", 0.5, 0.5, 0.2554], ["Ni", "4i", 0, 0.5, 0.1339], ["Ni", "4i", 0, 0.5, 0.3774], ["Ga", "1b", 0, 0, 0.5], ["Ga", "2g", 0, 0, 0.2562]], "relaxed_in": "r²SCAN", "starting_structure": "a calculated one from the Materials Project"}, "ground_state": {"method": "r²SCAN", "program": "dft", "energy_above_hull_meV_per_atom": 4, "magnetic_order": "ferromagnetic", "kind_of_order_is_decided_in_this_method": false}, "notes_on_the_results": {"notes": ["With 2% less and more volume (steps of 0.02 in ln V), and the shape and atoms relaxed, in the same magnetic order, the pressure changes by +4.22 and −3.84 GPa, which is a bulk modulus of 202 GPa. Each 1% of volume changes a by 0.33% and c by 0.34%.", "The integral of the spin density's size, which is 0.25 μB per atom, changes by −2.03% when squeezed and by +2.08% when stretched, so d ln m/d ln V is 1.03. The net moment changes by −0.026 and +0.026 μB per formula unit.", "The remaining notes are on the crystal's structure and ground state.", "The magnetic order is undecided, since the lowest states are too close to rank with confidence."]}, "run_times": {"this_property": ["r²SCAN relaxation in a fixed cell, 7 runs (16 atoms, 484 k-points, spin-polarised): from 44 s (1 step) to 83 s (3 steps) on 16 vCPUs (Intel Xeon), summing to 7.2 min."]}}